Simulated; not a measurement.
{"formula": "SrCaMg2F8", "space_group": "I-4", "property": "dielectric response", "method": {"name": "r²SCAN perturbation theory, at 0 K", "program": "dft", "known_error": "In our tests against measurements, in r²SCAN, electronic permittivities of main-group and closed-shell compounds were typically 4% too high (65 crystals), and static ones under 20 were 4% off (85, mostly measured at room temperature)."}, "notes": ["The indices and the reflectance, at normal incidence, hold well below the gap and above the vibrations, and the polarisability is by Clausius and Mossotti's relation. A single permittivity is a mean over directions, and the single index and the reflectance follow from the mean electronic permittivity. The principal indices are listed lowest first, and the birefringence is their spread.", "Tensors have x along a and y in the plane of a and b, and a Born tensor is that of the atom at its site's listed position, with a row for each direction of the field. An element's sites are numbered in the structure's order.", "The listed frequencies are harmonic, at Γ and transverse, with each degenerate set given once. Stability away from Γ wasn't calculated.", "The remaining notes are on the crystal's structure and ground state.", "The gap of a halide in r²SCAN is typically 25 to 35% too narrow, by our tests."], "caution": "Some of these results are doubtful; see the notes after them.", "structure": {"cell": {"a": 5.33, "c": 11.206}, "sites": [["Sr", "2a", 0, 0, 0], ["Ca", "2c", 0, 0.5, 0.25], ["Mg", "2b", 0, 0, 0.5], ["Mg", "2d", 0, 0.5, 0.75], ["F", "8g", 0.165, 0.252, 0.4089], ["F", "8g", 0.1827, 0.749, 0.8346]], "relaxed_in": "r²SCAN", "starting_structure": "a calculated one from the Alexandria database"}, "values": {"static_permittivity": 12.8, "electronic_permittivity": 2.07, "ionic_permittivity": 10.7, "refractive_index": 1.44, "principal_refractive_indices": [1.437, 1.437, 1.441], "birefringence": 0.004, "reflectance_below_the_gap": 0.032, "electronic_polarisability_Å3_per_formula_unit": 9.98, "static_permittivity_tensor": [[13.9, 0, 0], [0, 13.9, 0], [0, 0, 10.6]], "electronic_permittivity_tensor": [[2.06, 0, 0], [0, 2.06, 0], [0, 0, 2.08]], "born_charges_e": [{"site": "Sr", "mean": 2.37, "tensor": [[2.34, 0, 0], [0, 2.34, 0], [0, 0, 2.44]]}, {"site": "Ca", "mean": 2.33, "tensor": [[2.29, 0, 0], [0, 2.29, 0], [0, 0, 2.4]]}, {"site": "Mg1", "mean": 2.01, "tensor": [[2.03, 0, 0], [0, 2.03, 0], [0, 0, 1.97]]}, {"site": "Mg2", "mean": 2.01, "tensor": [[2.05, -0.01, 0], [0.01, 2.05, 0], [0, 0, 1.94]]}, {"site": "F1", "mean": -1.09, "tensor": [[-1.09, -0.11, -0.1], [-0.11, -1.09, 0.1], [-0.09, 0.09, -1.09]]}, {"site": "F2", "mean": -1.09, "tensor": [[-1.08, -0.11, 0.09], [-0.11, -1.09, -0.11], [0.08, -0.1, -1.1]]}], "infrared_active_frequencies_cm-1": [74, 78, 96, 145, 179, 188, 230, 243, 259, 265, 278, 307, 317, 335, 462, 502, 504, 521], "permittivity_that_each_adds": [6.37, 0.15, 1.73, 0.07, 0.01, 0.29, 0.16, 0.14, 0.79, 0.01, 0.07, 0.01, 0.29, 0.06, 0.16, 0.4, 0.0, 0.04], "other_optical_frequencies_cm-1": [139, 176, 209, 357, 439, 449], "highest_polar_longitudinal_frequency_cm-1": 601}, "ground_state": {"method": "r²SCAN", "program": "dft", "energy_above_hull_meV_per_atom": 67, "magnetic_order": "none"}, "notes_on_the_results": {"notes": ["Of the 10.7 that the ions add to the mean permittivity, 6.37 comes from the vibration at 74 cm⁻¹ (kinetic energy 86% F) and 1.73 from that at 96 cm⁻¹ (72% F and 27% Mg). The polar vibrations' mean frequency, weighted by what each adds and taken over inverse squares, is 87 cm⁻¹.", "The lowest optical vibration's kinetic energy is 86% F, and the highest one's 54% F and 46% Mg.", "In this method a strain lowers the structure's energy, so it is mechanically unstable, and these values are for it undistorted."]}, "run_times": {"this_property": ["r²SCAN DFPT Γ-point phonons, permittivity and Born charges with their ground state (12 atoms, 75 k-points, further k-points of its own for the field's response): 37 s on 16 vCPUs (Intel Xeon)."]}}